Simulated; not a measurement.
{"formula": "Mg6GaAl2", "space_group": "C2/c", "property": "relaxed structure and formation energy", "method": {"name": "r²SCAN", "program": "dft", "known_error": "On alloys and other crystals with few anions or none in our tests, it missed measured formation enthalpies by 0.05 eV per atom and volumes by 1.5% on average. Its competing phases and elements may have used any of our builds. Put on one zero, their energies agreed within 0.13 meV per atom in nine of ten, but about one magnetic run in fifty ended in another state."}, "notes": ["A learned potential took the relaxation's first steps, and DFT finished it. No distortion of lower symmetry was looked for, except any that an order of spins or orbitals brings, so the crystal may be unstable against one.", "The hull is built from a list of measured and predicted phases of these elements, in the same method. Most of those were relaxed by a learned potential and then loosely by DFT, which in a few left the potential's cell as it was.", "The states at the Fermi level are averaged over about 0.1 eV.", "A label such as Mg1 counts that element's sites, in the structure's order.", "The formation energy is relative to hcp Mg, α-Ga and fcc Al.", "Our list of phases has no other structure of this formula, so none was compared."], "structure": {"cell": {"a": 10.609, "b": 12.259, "c": 5.719, "beta": 96.46}, "sites": [["Mg", "8f", 0.0333, 0.2054, 0.0086], ["Mg", "8f", 0.1516, 0.4131, 0.7846], ["Mg", "8f", 0.2471, 0.3313, 0.2981], ["Ga", "4e", 0, 0.4024, 0.25], ["Al", "8f", 0.1122, 0.0135, 0.3855]], "relaxed_in": "r²SCAN", "before_relaxation": {"source": "a calculated one from the Alexandria database", "space_group": "C2/c", "cell": {"a": 10.618, "b": 12.307, "c": 5.831, "beta": 96.08}, "sites": [["Mg", "8f", 0.0327, 0.2066, 0.0082], ["Mg", "8f", 0.156, 0.4102, 0.789], ["Mg", "8f", 0.2478, 0.3338, 0.3026], ["Ga", "4e", 0, 0.4081, 0.25], ["Al", "8f", 0.1109, 0.0131, 0.3849]]}}, "values": {"formation_energy_eV_per_atom": 0.0, "energy_above_hull_meV_per_atom": 65, "cohesive_energy_eV_per_atom": 2.25, "band_gap_eV": 0.0, "states_at_fermi_level_per_eV_per_atom": 0.37, "unenhanced_sommerfeld_coefficient_mJ_per_K2_per_mol_of_atoms": 0.87, "density_g_per_cm3": 2.42, "volume_Å3_per_atom": 20.53, "magnetic_order": "none", "dimensions_of_bonding": 3, "is_polar": false, "nearest_neighbours_Å": {"Al–Al": 2.69, "Mg–Ga": 2.75}, "neighbours": {"Mg1": "1 Ga at 2.82 Å, 3 Al (1 at 2.91, 1 at 2.92 and 1 at 3.24 Å) and 7 Mg at 2.93 to 3.52 Å", "Mg2": "3 Ga (1 at 2.77, 1 at 3.26 and 1 at 3.29 Å), 2 Al at 2.93 and 3.21 Å and 9 Mg at 3.16 to 3.57 Å", "Mg3": "1 Ga at 2.75 Å, 2 Al at 2.92 and 2.95 Å and 8 Mg at 3.05 to 3.29 Å", "Ga": "10 Mg (6 at 2.75 to 2.82 and 4 at 3.26 to 3.29 Å)", "Al": "4 Al (1 at 2.69, 1 at 2.86 and 2 at 2.88 Å) and 7 Mg at 2.91 to 3.24 Å"}, "shortest_distances_of_other_pairs_Å": {"Ga–Ga": 3.73}, "lowest_mixture_of_other_formulas": [{"formula": "Mg3Al2", "space_group": "P4_132", "share_of_atoms": 0.556, "formation_energy_eV_per_atom": -0.018, "structure_is_from": "OQMD"}, {"formula": "Mg5Ga2", "space_group": "Ibam", "share_of_atoms": 0.389, "formation_energy_eV_per_atom": -0.142, "structure_is_from": "the Materials Project"}, {"formula": "Mg", "share_of_atoms": 0.056}], "energy_above_that_mixture_meV_per_atom": 65}, "notes_on_the_results": {"notes": ["No moments survive from a start with parallel spins."]}, "run_times": {"relaxation_and_ground_state": ["The learned potential PET-MAD, first guess at the structure, which DFT may not use (18 atoms): 11 s on 4 vCPUs (Intel Xeon).", "r²SCAN single point (18 atoms, 30 k-points, spin-polarised): 20 s on 4 vCPUs (AMD EPYC).", "r²SCAN single point, 3 runs (18 atoms): from 8 s (90 k-points, light settings) to 13 s (252 k-points) on 16 vCPUs (AMD EPYC), summing to 33 s.", "r²SCAN relaxation (18 atoms, 120 k-points, 5 steps): 15 s on 16 vCPUs (AMD EPYC).", "r²SCAN single point with band energies (18 atoms, 128 k-points, bands at 200 k-points): 17 s on 16 vCPUs (AMD EPYC).", "Together these used 19 vCPU-minutes."]}}